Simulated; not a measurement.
{"formula": "PdCrTiO6", "space_group": "P4_2nm", "property": "magnetic ordering temperature, exchange couplings and magnons", "method": {"name": "r²SCAN fit to collinear orders' energies, with a classical Monte Carlo", "program": "The DFT code and UppASD 6.0.2", "known_error": "On insulators in our tests, it came within a quarter of the measured ordering temperature for 8 of 17, and was mostly too high."}, "notes": ["These values belong to the calculated collinear order, which may well not be the real one, and another order would have others.", "The couplings are from the energies of collinear orders, with the relaxed crystal held. 14 runs were made, in cells of up to 36 atoms. The k-meshes have 50 to 100 points. The order's distortion, which is averaged out of the structure, is left out of these runs too. It lowers the calculated order, so the model can understate that order's stability and its ordering temperature.", "The model leaves out anisotropy, which can hold a collinear order against a small gain.", "The Curie–Weiss temperature is much rougher than an ordering temperature, and can have the wrong sign where couplings compete.", "A coupling's neighbours are the number of such pairs that an atom of its first site has, on average.", "With the same couplings, quantum spins S would have mean-field and Curie–Weiss temperatures (S + 1)/S times as large as these classical ones.", "For Cr, Mn, Fe and Ni, r²SCAN's couplings are about 1.2 to 2.2 times too strong (judging by Alaei et al., arXiv:2504.15764). Classical spins order too low, which partly hides that in the temperature.", "The remaining notes are on the crystal's structure and ground state.", "r²SCAN can choose the wrong magnetic order, or give one to a crystal that really has none."], "caution": "Some of these results are doubtful; see the notes after them.", "structure": {"cell": {"a": 4.522, "c": 8.94}, "sites": [["Pd", "2a", 0, 0, 0], ["Cr", "2a", 0, 0, 0.3352], ["Ti", "2a", 0, 0, 0.6659], ["O", "4c", 0.1907, 0.1907, 0.4995], ["O", "4c", 0.1941, 0.1941, 0.1744], ["O", "4c", 0.2046, 0.2046, 0.829]], "relaxed_in": "r²SCAN", "starting_structure": "a calculated one from the Alexandria database"}, "values": {"neel_temperature_K": null, "mean_field_temperature_K": null, "curie_weiss_temperature_K": 25, "model_keeps_the_order": false, "magnon_bandwidth_meV": null, "mean_spins_with_what_they_induce_μB": {"Cr": 2.0}, "chief_couplings": [{"pair": "Cr–Cr", "distance_Å": 4.52, "neighbours": 4, "spins": "half opposed", "J_meV": 3.06}, {"pair": "Cr–Cr", "distance_Å": 5.5, "neighbours": 4, "spins": "half opposed", "J_meV": 1.92}, {"pair": "Cr–Cr", "distance_Å": 5.5, "neighbours": 4, "spins": "half opposed", "J_meV": -0.2}, {"pair": "Cr–Cr", "distance_Å": 6.39, "neighbours": 2, "spins": "opposed", "J_meV": -6.02}, {"pair": "Cr–Cr", "distance_Å": 8.94, "neighbours": 2, "spins": "parallel", "J_meV": -0.31}]}, "ground_state": {"method": "r²SCAN", "program": "dft", "energy_above_hull_meV_per_atom": 44, "magnetic_order": "antiferromagnetic"}, "notes_on_the_results": {"notes": ["They are fitted to E = −Σ J e·e over pairs of unit vectors, so a positive J favours parallel spins. There are 5 couplings, out to 8.9 Å, which take in those of longer bonds. The fit has no separate term for 3 bonds within that reach. The fit misses the energies by 0.22 meV per spin, where those energies span 22 meV per spin. So large a misfit could hide weak couplings that matter, so the results are rough.", "All of one atom's couplings add up to: Cr +11.4 meV. In such a sum each counts as positive where it favours this order. In the model, parallel spins lie 2.5 meV per spin above this order, with the structure held.", "Cooled in UppASD, the model ends in a spiral or canted state, 1.6 meV per spin below this order. That gain is 21.4% of the cooled state's energy. In that state the Cr–Cr pairs at 4.52 Å that are opposed in this order have a mean cosine of +0.22, and the Cr–Cr pairs at 4.52 Å that are parallel in this order have a mean cosine of +0.22.", "In a classical Monte Carlo (UppASD) the cooled state orders at 19 K, against 56 K in mean field. Since that state isn't the collinear order that was calculated, neither of its temperatures is given as a value.", "The remaining notes are on the crystal's structure and ground state.", "In its magnetic order, a distortion strains the crystal by up to 0.4% and shifts atoms by up to 0.05 Å, which is averaged out in the structure that is given.", "Without a U, the gap in r²SCAN of a compound with moments on an open d shell can be several times too narrow."]}, "run_times": {"this_property": ["r²SCAN single point, 12 runs (36 atoms, spin-polarised): from 13 s to 44 s (both of those: 50 k-points) on 16 vCPUs, summing to 5.8 min.", "r²SCAN single point, 2 runs (18 atoms, 100 k-points, spin-polarised): 30 to 46 s each on 4 vCPUs (AMD EPYC).", "UppASD, classical Heisenberg Monte Carlo temperature scan with the model's ground state (4 spins and 32 couplings per cell, supercells of some thousands of spins): 54 s on 16 vCPUs (Intel Xeon).", "Together these used 1.9 vCPU-hours."]}}